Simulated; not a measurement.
{"formula": "Li2O2", "space_group": "P-62m", "property": "large polarons", "method": {"name": "r²SCAN, by Fröhlich's model and Feynman's solution of it, from the band masses, the Born charges and the vibrations at Γ", "program": "dft", "known_error": "In our tests on six simple semiconductors and halides, the electrons' coupling lay within 20% of the value that follows from measurements in five (listed by Devreese, arXiv:cond-mat/0004497) and was half of it in CuCl (whose measured phonon we took from memory), and holes, edges of d or f bands and compounds of Pb, Bi or Po weren't tested."}, "notes": ["Masses are in electron masses, at the polar phonons' energy from each band edge, and α is the Fröhlich coupling. The model leaves out short-range forces, which can trap a carrier whatever its α.", "The remaining notes are on the crystal's structure and ground state.", "The gap in r²SCAN is typically 20 to 30% too narrow, by our tests."], "caution": "The crystal's structure or ground state is in some doubt; see the notes after the results.", "values": {"electron_frohlich_coupling": 4.47, "electron_polaron_binding_meV": 373, "electron_polaron_mass_m_e": null, "hole_frohlich_coupling": 4.71, "hole_polaron_binding_meV": 383, "hole_polaron_mass_m_e": 9.0, "mean_longitudinal_polar_phonon_meV": 75}, "structure": {"cell": {"a": 5.306, "c": 3.953}, "sites": [["Li", "3f", 0.311, 0, 0], ["Li", "3g", 0.6449, 0, 0.5], ["O", "2e", 0, 0, 0.3097], ["O", "4h", "1/3", "2/3", 0.1917]], "relaxed_in": "r²SCAN", "starting_structure": "a guess, made by putting other elements into another crystal's structure, and relaxing or resizing it with learned potentials"}, "ground_state": {"method": "r²SCAN", "program": "dft", "energy_above_hull_meV_per_atom": 14, "magnetic_order": "none"}, "notes_on_the_results": {"notes": ["ε∞ is 2.74 and ε₀ is 8.36, and 1/ε∞ − 1/ε₀, as a mean over directions, is 0.247. The longitudinal polar modes that screen most lie between 60 and 85 meV.", "Electrons, at A: the conductivity mass is 0.81, and α uses ⟨√m⟩² = 1.7. Summed over the polar modes, α is 4.47, and with a mean phonon of 78 meV the length √(ħ/2mω) is 5.3 Å. The polaron is bound by 373 meV, and its mass is 6.4. With the band's anisotropy, the coupling adds to the polaron's mass, to first order, as α = 7.95 would in a round band. By direction and band, the masses run from about 0.27 to 11 or more, so one mass stands for them only roughly. The polaron's mass counts as no value, since at so strong a coupling it rises steeply with any error in α, and the carrier may trap itself. Many carriers would lie further from the edge than the band was followed, so the conductivity mass and the polaron's mass are rough.", "Holes, at Γ: the conductivity mass is 2.3, and α uses ⟨√m⟩² = 2.0, over 2 bands. Summed over the polar modes, α is 4.71, and with a mean phonon of 76 meV the length √(ħ/2mω) is 5.0 Å. The polaron is bound by 383 meV, and its mass is 9.0. With the band's anisotropy, the coupling adds to the polaron's mass, to first order, as α = 5.31 would in a round band. The bands' mixing, which is left out, would make the polaron heavier. By direction and band, the masses run from about 0.90 to 5.9 or more, so one mass stands for them only roughly. So heavy a carrier, with so short a length, may really be a small polaron, which this model doesn't describe.", "Each band within 0.12 eV of an edge is calculated out to 0.4 Å⁻¹ from it, and interpolated smoothly between the calculated directions. The conductivity mass is from the carriers' mean squared speed in those bands, by Boltzmann's weights. Their kT is set to two fifths of the phonons' energy, so that a parabolic band's current would be carried at that energy.", "For the coupling and the range of masses, a band is taken as a parabola in each direction, which understates α and the polaron's mass where it flattens further out. Where it doesn't reach the phonons' energy, the parabola is fitted where it comes nearest to that, and is rough. In the coupling, a split-off band counts by its Boltzmann factor at 300 K, or is left out if it's over 0.04 eV away and flat in some direction. A polaron's mass is the conductivity mass times the factor that Feynman's whole solution gives for the ellipsoid that best fits its band.", "The remaining notes are on the crystal's structure and ground state.", "The crystal lies 14 meV per atom above another structure of this formula, one from the Materials Project in space group P6_3/mmc."]}, "run_times": {"this_property": ["r²SCAN DFPT Γ-point phonons, permittivity and Born charges with their ground state (12 atoms, 150 k-points, further k-points of its own for the field's response): 25 s on 16 vCPUs (AMD EPYC).", "r²SCAN single point with band energies, 2 runs (12 atoms, 150 k-points, bands at 42 k-points): 12 s each on 4 vCPUs (AMD EPYC).", "Together these used 8.3 vCPU-minutes."]}}